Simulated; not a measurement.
{"formula": "AgAlS2", "space_group": "I-42d", "property": "effective masses", "method": {"name": "r²SCAN without spin–orbit coupling or phonons, as the bare bands' conductivity masses, averaged over each edge's carriers at 300 K", "program": "The DFT code and BoltzTraP2 26.3.1", "known_error": "In our tests against HSE06 with spin–orbit coupling, r²SCAN's mean masses were 8% off for the electrons of 12 semiconductors and 13% off for the holes of nine, which were mostly too light."}, "notes": ["A carrier's mass is the harmonic mean over directions.", "The distance to the next band is the least at one k-point, among the states within 0.1 eV of the edge.", "Coordinates of k are in the reciprocal axes of the conventional cell.", "The remaining notes are on the crystal's structure and ground state.", "r²SCAN puts Cu's and Ag's filled d levels too high, so such a compound's gap is typically 0.6 to 1.1 eV too narrow, and can close."], "values": {"electron_mass_mₑ": 0.25, "electron_density_of_states_mass_mₑ": 0.25, "effective_density_of_conduction_states_at_300_K_per_cm3": 3.1e+18, "conduction_bottom_at": "Γ", "distance_to_the_next_conduction_band_eV": 0.65, "hole_mass_mₑ": 2.2, "hole_masses_by_direction_mₑ": {"in the ab plane": 1.9, "along c": 3.5}, "hole_density_of_states_mass_mₑ": 6.3, "effective_density_of_valence_states_at_300_K_per_cm3": 4e+20, "valence_top_at": "near k = (0.57, 0, 0)", "distance_to_the_next_valence_band_eV": 0.23}, "structure": {"cell": {"a": 5.73, "c": 10.345}, "sites": [["Ag", "4a", 0, 0, 0], ["Al", "4b", 0, 0, 0.5], ["S", "8d", 0.2952, 0.25, 0.125]], "relaxed_in": "r²SCAN", "starting_structure": "a calculated one from the Open Quantum Materials Database"}, "ground_state": {"method": "r²SCAN", "program": "dft", "energy_above_hull_meV_per_atom": 0, "magnetic_order": "none"}, "notes_on_the_results": {"notes": ["The remaining notes are on the crystal's structure and ground state.", "The crystal's relaxation began in space group Cc with 8 atoms in the primitive cell, and ended within 0.03 Å of the higher symmetry of space group I-42d."]}, "run_times": {"this_property": ["r²SCAN single point with band energies (8 atoms, 60 k-points, bands at 89 k-points): 19 s on 4 vCPUs (AMD EPYC).", "r²SCAN single point with band energies, 4 runs (8 atoms, 60 k-points): from 10 s (bands at 266 k-points) to 27 s (bands at 320 k-points) on 16 vCPUs, summing to 63 s.", "BoltzTraP2, band interpolation and Boltzmann transport (8 atoms, 4 bands, 599 irreducible k-points): 9 s on 4 vCPUs (Intel Xeon).", "Together these used 19 vCPU-minutes."]}}